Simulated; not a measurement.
{"formula": "Cs3CaNp3S8", "space_group": "R-3m", "property": "Bader charges", "method": {"name": "r²SCAN+rVV10, with Bader's analysis of the density", "program": "our DFT code", "known_error": "In our tests on over 100 crystals, our DFT code's and VASP's mean charges of an element differed by 0.01 e in the median, and by about 0.3 e at most, in perchlorates, where our DFT code's match a calculation with all the electrons."}, "notes": ["A Bader charge is not an oxidation state: in a salt it's usually smaller, and in an alloy it also counts how the atoms share the space.", "Our own script averages the atoms' charges, and gives any maximum of the density on a bond between two like atoms of a non-metal or metalloid to those atoms.", "Electrons between the atoms, as in an electride, count as an atom's unless the density has a maximum there.", "The values leave out spin–orbit coupling.", "The remaining notes are on the crystal's structure and ground state.", "A partly filled 5f shell has several states in r²SCAN, and a calculation can end in one that is up to 0.1 eV per atom above the lowest, with another gap and another ranking of the magnetic orders.", "The ground state's moments on neptunium are the spins alone, without the orbital moments that spin–orbit coupling brings. The real moments on neptunium, and their order, may be quite different, or they may vanish.", "The ground state's two gaps alone don't show whether spin–orbit coupling has inverted the bands.", "r²SCAN+rVV10 can give a metal moments that are too large, or that the real one lacks, and can choose the wrong order."], "caution": "The crystal's structure or ground state is in some doubt; see the notes after the results.", "values": {"mean_charges_e": {"Cs": 0.81, "Ca": 1.51, "Np": 2.01, "S": -1.24}, "mean_basin_volumes_Å3": {"Cs": 37.3, "Ca": 13.4, "Np": 19.9, "S": 33.1}}, "structure": {"cell": {"a": 8.162, "c": 24.197}, "sites": [["Cs", "9d", 0.5, 0, 0.5], ["Ca", "3a", 0, 0, 0], ["Np", "9e", 0.5, 0, 0], ["S", "6c", 0, 0, 0.2723], ["S", "18h", 0.1605, 0.8395, 0.6069]], "relaxed_in": "r²SCAN+rVV10", "starting_structure": "a calculated one from the Alexandria database"}, "ground_state": {"method": "r²SCAN+rVV10", "program": "our DFT code", "energy_above_hull_meV_per_atom": 15, "magnetic_order": "ferromagnetic", "kind_of_order_is_decided_in_this_method": false}, "notes_on_the_results": {"notes": ["The basins leave out 3% of the cell, where the density is under 0.001 electrons per bohr³.", "The remaining notes are on the crystal's structure and ground state.", "The magnetic order is undecided, since the lowest states are too close to rank with confidence.", "The ground state's Fermi level lies about 0.2 eV above a gap of about 0.4 eV, with 1 electron between them for every 15 atoms. r²SCAN puts the filled 5f levels of neptunium too high and the empty ones too low, which can close a gap, and then makes its magnetic order unreliable."]}, "run_times": {"this_property": ["Our DFT code, r²SCAN+rVV10 single point with Bader charges (15 atoms, 200 k-points, spin-polarised): 2.7 min on 16 vCPUs (Intel Xeon)."]}}